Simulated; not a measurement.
{"title": "The resistivity that dilute C adds to PtAl2", "method": "Plane-wave PAW DFT in our DFT code, at 570 eV with a Fermi–Dirac smearing of 0.1 eV. In a small cell of 81 sites, r²SCAN relaxed each defect from one or more shaken starts with no symmetry, and the lowest end was searched for lower electronic and magnetic states in each functional but LAK, which is run without spin, and only where r²SCAN finds no moment. A moment that gains under 0.01 eV is dropped. That form, and up to two within 0.2 eV of it, were then relaxed with their symmetry held in a large cell of 192 sites at the crystal's own lattice, which chose between them. The resistivity is that of a lone defect in the infinite metal, to all orders in the large cell's self-consistent potential (on 3×3×3 k-points), and is averaged over its equivalent sites and orientations. One at.% is one defect for each 100 of the crystal's atoms. Between the sites, a separate search in that small cell began from the host's own relaxed interstitials, with the guest in the place of a neighbouring host atom. Up to five of its lowest new ends were further starts, and were ranked in the large cell too. One is taken if it's lower by about 0.02 eV or more. At the Al site, a separate search in that small cell began with the guest in holes beside the empty site, or in the place of an unlike neighbour that had moved onto it. A few of its lowest new ends were further starts, and were ranked in the large cell too. One is taken if it's lower by about 0.02 eV or more. At the Al site, a lower form of another sort, with the guest well off that site or a host atom off its own, is given separately, as a pair. Its gain is from the final runs, while the energies of the next lowest ends are the relaxations', so the two can differ. PBEsol, RPBE and LAK take the same structure, scaled to their own volume of the crystal. It's the cold, dilute limit, with no phonons, clusters or Kondo effect, and with no spin–orbit coupling unless that is named.", "our tests": "In our r²SCAN tests on about ten symmetric defects in six good metals, a denser mesh or a smearing of 0.04 eV changed the resistivity by at most 2%, and a cell of half the size by at most 4% (or 5% for one very weak scatterer). On 28 impurities' places, about twice as many fresh starts of the same kinds found nothing lower by more than about 0.01 eV, but other kinds of start often did. The functionals' spread is no bound on the error. Every guest between the sites also had a separate search, which began with it in a host atom's place. That found a lower form for about one in twelve, all in compounds, and their records give that form or tell of it. About half of all the guests between the sites also had a wider search in VASP, which led to a form lower than ours for about 4% of them, so some of the rest probably have one too. Where H, B, C, N, O, F, P, S, Cl or Ar stands for a host atom, it was also searched from farther off that site. That found a lower form or pair at about one site in five, as their records say. Other guests had that search only in a few roomy hosts. About 600 of the searched sites also had a wider search in VASP, which led to a still lower form or pair at about 4% of them, so some of the rest probably have one too.", "lab check": "This method passed its lab check on elemental metals. The main method differed from the measured residual resistivities of 67 solutes and vacancies, in 12 elemental metals, by 30% on average, where our limit for passing is 35%. The 6 vacancies were off by a factor of 1.6 on average (5 too high), and the 12 solutes in cobalt by a factor of 1.6 on average (11 too low). The worst was a magnetic solute, too low by a factor of 4.9 in r²SCAN, but within a quarter in three other functionals. The main method differed from 6 less certain values, among them Ru's only two, by a factor of 2.3 on average. We found no measurement for Rh, Ir or a compound.", "host": {"formula": "PtAl2", "structure": "fluorite", "space group": "Fm-3m (225)", "a, b and c in r²SCAN, Å": [5.906, 5.906, 5.906]}, "defects": [{"defect": "C as an extra atom that has pushed Pt off its site", "the added resistivity in the dilute limit, in µΩ·cm per at.%, as a mean over directions": {"r²SCAN": 17.6, "PBEsol": 17.4, "RPBE": 17.5, "LAK": 17.7}, "the methods' range, as % of their mean": 2, "that resistivity from the small cell, in r²SCAN": {"relaxed": 17.3, "relaxed, with spin–orbit coupling": 19.8}, "the relaxed defect, in r²SCAN": {"nearest atoms' distances from it, Å (and those of their sites in the perfect crystal)": ["1 Al at 2.08 (2.04)", "2 Al at 2.12 (2.27)", "1 Al at 2.21 (2.49)", "1 Al at 2.24 (2.78)"], "largest move of a host atom, Å": 2.98, "its distance from the nearest site, which is Pt's, Å": 0.65, "host atoms that moved over 1 Å": ["Pt by 2.98 Å, to 2.52 Å from the nearest site, which is Al's"], "swelling of the crystal at a fixed number of sites, Å³, from the stress": -4.4, "Bader charge, e": -2.92, "host atoms' median Bader charges, e": {"Al": 2.01, "Pt": -4.03}}, "search": {"starts": 9, "of which ended in this form": 1, "next lowest ends, in r²SCAN": [{"eV higher, in the large cell": 0.02, "nearest atoms": {"Al": 6}, "shortest distance, Å": 2.12}, {"eV higher, in the large cell": 0.37, "nearest atoms": {"Pt": 1, "Al": 4}, "shortest distance, Å": 1.98}, {"eV higher, in the small cell": 1.21, "nearest atoms": {"Al": 2, "Pt": 2}, "shortest distance, Å": 1.9}]}, "doubts": ["Some of these results are doubtful; see the notes after them."], "notes_on_the_results": {"doubts": ["A host atom has moved 2.98 Å from its site, so the method is less reliable for it.", "Another form lies within 0.04 eV, and may be the real one."]}}, {"defect": "C off the middle of the Al site", "the added resistivity in the dilute limit, in µΩ·cm per at.%, as a mean over directions": {"r²SCAN": 8.55, "PBEsol": 8.24, "RPBE": 8.35, "LAK": 8.65}, "the methods' range, as % of their mean": 5, "that resistivity from the small cell, in r²SCAN": {"relaxed": 8.33, "with the host's atoms left on their sites": 6.69, "relaxed, with spin–orbit coupling": 9.45}, "the relaxed defect, in r²SCAN": {"nearest atoms' distances from it, Å (and those of their sites in the perfect crystal)": ["3 Pt at 2.12 (2.42)"], "largest move of a host atom, Å": 0.3, "distance from the site's middle, Å": 0.69, "swelling of the crystal at a fixed number of sites, Å³, from the stress": -8.3, "Bader charge, e": -0.58, "host atoms' median Bader charges, e": {"Al": 2.01, "Pt": -4.02}}, "search": {"starts": 6, "of which ended in this form": 3, "next lowest ends, in r²SCAN": [{"eV higher, in the large cell": 0.1, "nearest atoms": {"Pt": 4}, "shortest distance, Å": 2.07}]}, "doubts": ["Some of these results are doubtful; see the notes after them."], "notes_on_the_results": {"doubts": ["In r²SCAN it's only metastable, since the same atoms are 1.02 eV lower as a pair: C near the Al site, with its atom gone and one or more others displaced."]}}, {"defect": "C on the Pt site", "the added resistivity in the dilute limit, in µΩ·cm per at.%, as a mean over directions": {"r²SCAN": 13.0, "PBEsol": 12.9, "RPBE": 13.0, "LAK": 13.1}, "the methods' range, as % of their mean": 2, "that resistivity from the small cell, in r²SCAN": {"relaxed": 13.1, "with the host's atoms left on their sites": 9.9, "relaxed, with spin–orbit coupling": 14.9}, "the relaxed defect, in r²SCAN": {"nearest atoms' distances from it, Å (and those of their sites in the perfect crystal)": ["8 Al at 2.43 (2.56)"], "largest move of a host atom, Å": 0.13, "swelling of the crystal at a fixed number of sites, Å³, from the stress": -15.7, "Bader charge, e": -2.85, "host atoms' median Bader charges, e": {"Al": 2.01, "Pt": -4.02}}, "search": {"starts": 6, "of which ended in this form": 6}}], "lower pairs": [{"defect": "C near the Al site, with its atom gone and one or more others displaced", "the added resistivity in the dilute limit, in µΩ·cm per at.%, as a mean over directions": {"r²SCAN": 14.8, "PBEsol": 14.7, "RPBE": 14.8, "LAK": 14.9}, "the methods' range, as % of their mean": 1, "its energy less that of C off the middle of the Al site, which has the same atoms, eV": {"r²SCAN": -1.02, "PBEsol": -0.91, "RPBE": -0.98}, "that resistivity from the small cell, in r²SCAN": {"relaxed": 14.6, "relaxed, with spin–orbit coupling": 16.7}, "the relaxed defect, in r²SCAN": {"nearest atoms' distances from it, Å (and those of their sites in the perfect crystal)": ["1 Al at 2.07 (2.21)", "3 Al at 2.09 (2.21)", "1 Pt at 2.15 (0.75)"], "largest move of a host atom, Å": 1.56, "distance from the site's middle, Å": 3.05, "its distance from the nearest site, which is Pt's, Å": 0.75, "host atoms that moved over 1 Å": ["Pt by 1.56 Å, to 1.03 Å from the nearest site, which is Al's"], "swelling of the crystal at a fixed number of sites, Å³, from the stress": -11.6, "Bader charge, e": -2.45, "host atoms' median Bader charges, e": {"Al": 2.01, "Pt": -4.02}}, "search": {"starts": 7, "of which ended in this form": 1, "next lowest ends, in r²SCAN": [{"eV higher, in the large cell": 1.0, "nearest atoms": {"Pt": 3}, "shortest distance, Å": 2.12}]}, "doubts": ["Some of these results are doubtful; see the notes after them."], "notes_on_the_results": {"doubts": ["A host atom has moved 1.56 Å from its site, so the method is less reliable for it."]}}], "where it sits": {"about": "Each place's energy over the lowest one's, in eV, with any host atom that it replaces returned to the crystal. Vibrations are left out, and this doesn't say how much dissolves. Those of the lower pairs that have a displaced host atom are left out of all this, and can be the lowest near a bound. The energies depend on the host's chemical potentials, and are given at the two outer bounds, where one of its own point defects costs nothing. A compound that forms a second phase first can stop an eV or more short of either. A functional is left out if those defects lack it, or if in it they would form by themselves. A place that is lowest at both bounds is lowest at any composition, and otherwise these don't settle it.", "at the bound that is rich in Pt": {"as an extra atom that has pushed Pt off its site": {"r²SCAN": 0.0, "PBEsol": 0.03, "RPBE": 0.0}, "off the middle of the Al site": {"r²SCAN": 2.07, "PBEsol": 2.23, "RPBE": 1.77}, "on the Pt site": {"r²SCAN": 0.07, "PBEsol": 0.0, "RPBE": 0.1}}, "at the bound that is rich in Al": {"as an extra atom that has pushed Pt off its site": {"r²SCAN": 1.41, "PBEsol": 1.23, "RPBE": 1.3}, "off the middle of the Al site": {"r²SCAN": 4.22, "PBEsol": 4.02, "RPBE": 3.77}, "on the Pt site": {"r²SCAN": 0.0, "PBEsol": 0.0, "RPBE": 0.0}}, "halfway between those": {"as an extra atom that has pushed Pt off its site": {"r²SCAN": 0.67, "PBEsol": 0.63, "RPBE": 0.6}, "off the middle of the Al site": {"r²SCAN": 3.11, "PBEsol": 3.13, "RPBE": 2.72}, "on the Pt site": {"r²SCAN": 0.0, "PBEsol": 0.0, "RPBE": 0.0}}}, "series": ["The resistivity of C between the sites in conductors for wiring", "The resistivity of foreign atoms between the sites of PtAl2", "The resistivity of C in place of an atom in conductors for wiring", "The resistivity of foreign atoms on the Al site of PtAl2", "The resistivity of foreign atoms on the Pt site of PtAl2", "The resistivity of C paired with a vacancy or a displaced atom in conductors for wiring"], "structures, in r²SCAN": {"crystal": {"primitive vectors, Å": [[0.0, 2.9529, 2.9529], [2.9529, 0.0, 2.9529], [2.9529, 2.9529, 0.0]], "atoms, Å": ["Al 1.4765 1.4765 1.4765", "Al 4.4294 4.4294 4.4294", "Pt 0 0 0"], "supercell, in primitive vectors": [[4, 0, 0], [0, 4, 0], [0, 0, 4]]}, "C as an extra atom that has pushed Pt off its site": {"place in the crystal, Å": [2.782, 2.782, -0.607], "nearest atoms, from there": ["C 0 0 0", "Al -1.286 -1.286 -1.017", "Al -1.263 1.491 -0.834", "Al 1.491 -1.263 -0.834", "Al 1.465 1.465 -0.755", "Al -1.048 -1.048 1.68", "Al -1.342 1.756 2.107", "Al 1.756 -1.342 2.107", "Al 1.74 1.74 2.174", "Pt 0.193 0.193 3.585", "Pt -2.811 0.168 -2.388", "Pt 0.168 -2.811 -2.388", "Pt 0.157 3.057 -2.295", "Pt 3.057 0.157 -2.295", "Pt -2.687 -2.687 0.597", "Pt -2.731 3.07 0.574", "Pt 3.07 -2.731 0.574", "Al -1.314 -1.314 -3.875", "Pt 3.044 3.044 0.576", "Al 1.639 -1.309 -3.834", "Al -1.309 1.639 -3.834", "Pt 0.145 -2.692 3.486", "Pt -2.692 0.145 3.486", "Al 1.631 1.631 -3.809", "Al -4.258 -1.292 -0.871", "Al -1.292 -4.258 -0.871"]}, "C off the middle of the Al site": {"place in the crystal, Å": [1.476, 1.476, 1.476], "nearest atoms, from there": ["C -0.397 0.397 -0.397", "Pt -1.32 -1.276 -1.32", "Pt 1.276 1.32 -1.32", "Pt -1.32 1.32 1.276", "Pt 1.544 -1.544 1.544", "Al 0.04 -0.04 2.966", "Al 2.966 -0.04 0.04", "Al 0.04 -2.966 0.04", "Al -0.021 3.041 -0.021", "Al -3.041 0.021 -0.021", "Al -0.021 0.021 -3.041", "Al 2.916 2.898 -0.016", "Al -2.898 -2.916 -0.016", "Al -0.016 2.898 2.916", "Al -2.898 0.016 2.916", "Al -0.016 -2.916 -2.898", "Al 2.916 0.016 -2.898", "Al -2.942 0.019 -2.942", "Al -0.019 2.942 -2.942", "Al -2.942 2.942 -0.019", "Al 2.972 0.019 2.972", "Al -0.019 -2.972 2.972", "Al 2.972 -2.972 -0.019", "Pt 1.466 4.415 1.466", "Pt -4.415 -1.466 1.466", "Pt 1.466 -1.466 -4.415"]}, "C on the Pt site": {"place in the crystal, Å": [0.0, 0.0, 0.0], "nearest atoms, from there": ["C 0 0 0", "Al 1.401 1.401 1.401", "Al -1.401 -1.401 1.401", "Al -1.401 1.401 -1.401", "Al -1.401 1.401 1.401", "Al 1.401 -1.401 -1.401", "Al 1.401 -1.401 1.401", "Al 1.401 1.401 -1.401", "Al -1.401 -1.401 -1.401", "Pt 2.895 2.895 0", "Pt -2.895 -2.895 0", "Pt 2.895 0 2.895", "Pt 0 -2.895 2.895", "Pt -2.895 0 -2.895", "Pt 0 2.895 -2.895", "Pt 0 2.895 2.895", "Pt -2.895 0 2.895", "Pt -2.895 2.895 0", "Pt 0 -2.895 -2.895", "Pt 2.895 0 -2.895", "Pt 2.895 -2.895 0"]}, "C near the Al site, with its atom gone and one or more others displaced": {"place of the site that lost its atom, Å": [1.476, 1.476, 1.476], "nearest atoms, from there": ["Pt -0.405 -0.671 -0.671", "Pt -1.435 1.383 1.383", "Pt 1.478 1.463 -1.434", "Pt 1.478 -1.434 1.463", "Al 2.936 -0.013 -0.013", "Al -2.935 -0.084 -0.084", "Al -0.006 -0.014 2.938", "Al -0.006 2.938 -0.014", "Al 0.08 -2.985 0.063", "Al 0.08 0.063 -2.985", "C -2.226 -1.477 -1.477", "Al 0.021 -2.844 -2.844", "Al -2.946 -2.864 -0.082", "Al -2.946 -0.082 -2.864", "Al -0.015 2.919 2.919", "Al -2.932 -0.023 2.921", "Al -2.932 2.921 -0.023", "Al -0.011 -2.938 2.946", "Al -0.011 2.946 -2.938", "Al 2.954 2.951 0.005", "Al 2.954 0.005 2.951", "Al 2.98 -0.01 -2.939", "Al 2.98 -2.939 -0.01", "Pt -1.497 -4.373 1.413", "Pt -1.497 1.413 -4.373", "Pt 1.461 -1.468 -4.412", "Pt 1.461 -4.412 -1.468", "Al -2.931 -2.852 -2.852"]}}, "run_times": ["r²SCAN relaxation of the perfect crystal in our DFT code (3 atoms): 7 s on 8 vCPUs (Intel Xeon).", "r²SCAN relaxations from several starts, without symmetry, in our DFT code, 6 runs (81 to 82 atoms): 277 to 4,097 s each on 16 vCPUs (AMD EPYC, Intel Xeon, Intel Xeon Platinum 8488C).", "r²SCAN relaxation in our DFT code, 7 runs (192 to 193 atoms): 86 to 967 s each on 16 vCPUs (AMD EPYC 9755, Intel Xeon, Intel Xeon 6975P-C).", "r²SCAN search for lower electronic states in our DFT code, 4 runs (81 to 82 atoms): 200 to 882 s each on 16 vCPUs (AMD EPYC, Intel Xeon).", "PBEsol stresses of the perfect crystal, for its volume, in our DFT code (3 atoms): 12 s on 8 vCPUs (Intel Xeon).", "PBEsol search for lower electronic states in our DFT code, 4 runs (81 to 82 atoms): 147 to 511 s each on 16 vCPUs (AMD EPYC 9755, Intel Xeon, Intel Xeon 6975P-C, Intel Xeon Platinum 8488C).", "RPBE stresses of the perfect crystal, for its volume, in our DFT code (3 atoms): 12 s on 8 vCPUs (Intel Xeon).", "RPBE search for lower electronic states in our DFT code, 4 runs (81 to 82 atoms): 142 to 423 s each on 16 vCPUs (AMD EPYC, Intel Xeon 6975P-C, Intel Xeon Platinum 8259CL).", "r²SCAN residual resistivity in our DFT code, 10 runs (81 to 193 atoms): 47 to 1,069 s each on 16 vCPUs (AMD EPYC, AMD EPYC 9755, Intel Xeon, Intel Xeon 6975P-C, Intel Xeon Platinum 8259CL, Intel Xeon Platinum 8488C).", "PBEsol residual resistivity in our DFT code, 4 runs (192 to 193 atoms): 134 to 574 s each on 16 vCPUs (AMD EPYC, AMD EPYC 9755, Intel Xeon Platinum 8488C).", "RPBE residual resistivity in our DFT code, 4 runs (192 to 193 atoms): 135 to 548 s each on 16 vCPUs (AMD EPYC, Intel Xeon 6975P-C).", "LAK stresses of the perfect crystal, for its volume, in our DFT code (3 atoms): 10 s on 8 vCPUs (AMD EPYC).", "LAK residual resistivity in our DFT code, 4 runs (192 to 193 atoms): 143 to 586 s each on 16 vCPUs (AMD EPYC, Intel Xeon, Intel Xeon 6975P-C).", "r²SCAN+SOC residual resistivity in our DFT code, 4 runs (81 to 82 atoms): 228 to 1,703 s each on 16 vCPUs (AMD EPYC, AMD EPYC 9R45, Intel Xeon 6975P-C, Intel Xeon Platinum 8488C).", "r²SCAN single point on the perfect supercell in our DFT code, 2 runs (81 to 192 atoms): 12 to 35 s each on 16 vCPUs (AMD EPYC, AMD EPYC 9755).", "PBEsol single point on the perfect supercell in our DFT code (192 atoms): 24 s on 16 vCPUs (Intel Xeon).", "RPBE single point on the perfect supercell in our DFT code (192 atoms): 46 s on 16 vCPUs (AMD EPYC 9755).", "r²SCAN stresses of the perfect crystal, for its volume, in our DFT code (3 atoms): 10 s on 8 vCPUs (AMD EPYC)."]}